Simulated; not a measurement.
{"formula": "HfNb3Co8", "space_group": "R3m", "property": "magnetocrystalline anisotropy and orbital moments", "method": {"name": "r²SCAN with spin–orbit coupling, in the projected form, by second variation, summed by tetrahedra, without the spins' canting", "program": "dft", "known_error": "On 20 ferromagnetic metals in our tests, given their measured structures and orders, it had the measured easy direction for 16 and the anisotropy constant within a factor of two for 10, but another order can reverse its sign. r²SCAN has no unique form for spins that can tilt. On 60 random magnets with small cells, in the DFT code but with smearing, older PAW data and coarser k-meshes, the spin–orbit part in its multicollinear form, which we trust less, differed from the projected form's by a median of 21%, and had the other sign for 6."}, "notes": ["With so heavy an element, second variation can be a third off a self-consistent result.", "The anisotropy is for 0 K, and includes the dipolar energy. We haven't tested the orbital moments against measurements.", "An element's sites are numbered as they come in the structure.", "The remaining notes are on the crystal's structure and ground state.", "r²SCAN puts the magnetic metals Cr, Fe and Co too low in energy beside many of their compounds, so one that has been made can seem unstable, most of all where that element is among its competing phases.", "r²SCAN can give a metal moments that are too large, or that the real one lacks, and can choose the wrong order."], "structure": {"cell": {"a": 4.812, "c": 23.603}, "sites": [["Hf", "3a", 0, 0, 0], ["Nb", "3a", 0, 0, 0.1267], ["Nb", "3a", 0, 0, 0.4977], ["Nb", "3a", 0, 0, 0.6181], ["Co", "3a", 0, 0, 0.3116], ["Co", "3a", 0, 0, 0.8111], ["Co", "9b", 0.167, 0.833, 0.8949], ["Co", "9b", 0.1668, 0.8332, 0.3944]], "relaxed_in": "r²SCAN", "starting_structure": "a calculated one, made by putting other elements into a structure from the Materials Project or the Crystallography Open Database and relaxing it with the learned potential PET-OMat"}, "values": {"anisotropy_constant_MJ_per_m3": -0.34, "anisotropy_energy_meV_per_magnetic_atom": -0.042, "easy_plane_at_right_angles_to": "c", "direction_is_clear_of_the_k_point_error": true, "field_that_turns_it_out_of_the_plane_T": 1.0, "spin_magnetisation_T": 0.86, "orbital_moments_μB": {"spins along c": {"Hf": -0.019, "Nb1": 0.004, "Nb2": 0.005, "Co1": 0.099, "Co2": 0.102, "Co3": 0.071, "Co4": 0.074}, "spins along a": {"Hf": -0.019, "Nb1": 0.011, "Nb2": 0.005, "Co1": 0.073, "Co2": 0.072, "Co3": 0.085, "Co4": 0.086}}}, "ground_state": {"method": "r²SCAN", "program": "dft", "energy_above_hull_meV_per_atom": 42, "magnetic_order": "ferromagnetic"}, "notes_on_the_results": {"notes": ["Spin–orbit coupling is added to the collinear state by second variation. In r²SCAN the spin moments within atomic spheres are Hf −0.22, Nb1 0.23, Nb2 0.37, Co1 1.44, Co2 1.65, Co3 1.53, Co4 1.50 μB. The magnetic atoms are taken to be those of Co1, Co2, Co3 and Co4.", "The spins lie in the plane at right angles to c. Along c they cost 0.042 meV per magnetic atom more, so K = −0.342 MJ/m³, to within about 0.030 from the k-points and how they are summed.", "In meV per magnetic atom, the energy along a less that along c is made of −0.049 from spin–orbit coupling in second variation with smearing, +0.007 from removing the smearing and +0.000 from the dipolar fields between the atoms (without a sample's shape). Half the change in each element's spin–orbit energy is Hf −0.001, Nb −0.009, Co −0.038. That splits what two elements cause together equally between them, and would add up to the first part if second order were exact.", "Orbital moments are means over a site's atoms, projected on orthogonalised (Löwdin) atomic orbitals, in second variation, and positive where parallel to the atom's spin.", "As a magnet it has no easy axis, and so no magnetic hardness.", "The dipolar part is summed over the spin density of the run without spin–orbit coupling. It leaves out each atom's field on itself, taking an atom to be all the points that lie nearest to it.", "In its projected form, r²SCAN sees the spin density only along the direction that is being tested, so a tilt of the spins away from that direction has no exchange field. Symmetry lets the spins cant when they lie along some of these directions. The projected form leaves out the energy of that canting, which can exceed the whole anisotropy, and reverse its sign.", "The finest k-mesh has 6,912 points. The directions' energies are summed on it by tetrahedra, which have no smearing but converge more slowly with the k-mesh. The density, the spin and orbital moments and the elements' shares have a Gaussian smearing of 0.1 eV. The PAW data and the cutoff, of 561 eV, are the defaults of the DFT code."]}, "run_times": {"this_property": ["r²SCAN single point (12 atoms, 256 k-points, spin-polarised): 89 s on 8 vCPUs (Intel Xeon).", "NumPy and SciPy, dipolar sum over the spin density: 8 s on 8 vCPUs (Intel Xeon).", "r²SCAN single point with force-theorem magnetic anisotropy, continued from the converged state, 2 runs (12 atoms, 256 k-points, spin-polarised): 5.3 min (2,048-point k-mesh for the non-self-consistent bands) and 8.8 min (6,912-point k-mesh for the non-self-consistent bands) on 8 vCPUs (Intel Xeon).", "Together these used 2.1 vCPU-hours."]}}